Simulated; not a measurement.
{"formula": "BS", "space_group": "R-3m", "property": "point defect", "of": {"defect": "N on S's site"}, "method": {"name": "HSE06 supercell at one k-point, with the atoms held where r²SCAN+rVV10 left them after a search in PBEsol, and corrected for its size", "program": "VASP 6.6.1, with our DFT code for the band gap and the permittivities, and pydefect 0.10.1 for the correction", "known_error": "Only two deep acceptors' levels were checked, which were 0.06 and 0.13 eV deeper than measured."}, "notes": ["Charges from +1 to −1 were calculated, in a supercell of 64 atoms whose images lie 9.8 Å apart. There, at one mean-value k-point, away from Γ, VASP relaxed seven defect structures with PBEsol, and then, with r²SCAN+rVV10, the best at each charge that the defect held. A relaxation stops, often at its first step in the second functional, once it is predicted to gain under 4 meV more in the first or 8 meV in the second, and that gain is counted. One that runs out of steps may have up to 50 meV left. The size correction (after Kumagai and Oba) uses a static permittivity of 4.0 to 7.6 by axis.", "Only the nearest neighbours are listed, so longer bonds may be left out.", "The remaining notes are on the crystal's structure and ground state.", "The gap in r²SCAN+rVV10 is typically 20 to 30% too narrow, by our tests."], "caution": "Some of these results are doubtful; see the notes after them.", "values": {"host_band_gap_eV": 2.96, "stable_charges": [0, -1], "transition_levels": [{"charges": "0/-1", "above_valence_band_eV": 0.81, "below_conduction_band_eV": 2.14}]}, "structure": {"cell": {"a": 3.05, "c": 20.446}, "sites": [["B", "6c", 0, 0, 0.0415], ["S", "6c", 0, 0, 0.251]], "relaxed_in": "r²SCAN+rVV10", "starting_structure": "a calculated one from the Open Quantum Materials Database"}, "ground_state": {"method": "r²SCAN+rVV10", "program": "our DFT code", "energy_above_hull_meV_per_atom": 0, "magnetic_order": "none"}, "notes_on_the_results": {"notes": ["VASP then ran HSE06 on two of the defect's structures and on the perfect cell, with the atoms held. Those are the states that were stable in r²SCAN or might become so, and the hybrid hasn't tested any other charge. The valence-band top is the perfect cell's highest level, moved by r²SCAN's step from its k-point to the true top, and the gap of 3.0 eV is HSE06's by our DFT code.", "As the Fermi level rises through the gap, the defect's charge goes from 0 to −1. (0/−1) lies 0.81 eV above the valence-band top and 2.14 eV below the conduction-band bottom. No positive state was found to be stable in the gap.", "Counting from the valence-band top, the study from r²SCAN+rVV10's energies, in the same gap, has (0/−1) at 0.93 eV.", "At a charge of −1, it has 3 B at 1.54 Å, where S had 3 B at 1.95 Å, and lies 0.5 Å off the site. At a charge of 0, with one unpaired electron and 35% of the atoms' spin on one N, it has 3 B at 1.54 Å, where S had 3 B at 1.95 Å, and lies 0.5 Å off the site.", "HSE06 often makes so wide a gap too narrow, by a few tenths of an eV or, in the widest, by over 2 eV, so levels may lie further from one edge or both than is given, and one just inside the true gap may be missed."]}, "run_times": {"this_property": ["Our DFT code, r²SCAN single point, 2 runs (4 atoms): 2 s (200 k-points) and 3 s (722 k-points) on 4 vCPUs (Intel Xeon 6975P-C).", "Our DFT code, r²SCAN single point with band energies, 3 runs (4 atoms): from 5 s (200 k-points, bands at 34 k-points) to 12 s (200 k-points, bands at 105 k-points) on 4 vCPUs, summing to 22 s.", "Our DFT code, HSE06 single point with band energies (4 atoms, 200 k-points, bands at 3 k-points): 14 s on 16 vCPUs (AMD EPYC).", "Our DFT code, r²SCAN DFPT Γ-point phonons, permittivity and Born charges with their ground state (4 atoms, 200 k-points, further k-points of its own for the field's response): 16 s on 4 vCPUs (AMD EPYC).", "pydefect, finite-size charge corrections, 8 runs: 2 to 3 s each on 4 vCPUs (AMD EPYC), summing to 22 s.", "Its runs, timed or not, include those on the perfect crystal, and the semilocal search for the defect's structures."]}}